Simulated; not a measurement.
{"material": "ZrO2 with uncompensated vacancies on 3.12% of the O sites, stress-free", "series": ["ZrO2 with n uncompensated anion vacancies, in a cell of 32 formula units, stress-free: the number n changes", "Fluorite oxides with 2 uncompensated anion vacancies, in a cell of 32 formula units, stress-free: the host changes"], "method": "Plane-wave PAW DFT in our DFT code, with static nuclei, in a neutral periodic cell of 32 formula units, Zr32O62. Structures were searched with the learned potential PET-MAD, which also proposed the steps, and relaxed on r²SCAN+rVV10's forces at the k-point (¼, ¼, ¼). Values in r²SCAN, PBEsol and LDA are each relaxed again in that functional, on its own lattice, and HSE06's are single points on the r²SCAN+rVV10 structures. Energies, gaps and charges are taken on four k-points that include Γ, after a search for lower electronic states, which also tries spin in the main method, and in the others if the gap is narrow. A gap is between the last filled and the first empty level there, a defect's included. The smooth cutoff is centred at 570 eV, or 510 eV in HSE06. The cell's edges are free and its angles held. The polar phase's long axis is a, its polar and spacer layers alternate along b, and its polar axis is c. Space groups are those of the pure oxides. The starting state was tested for a plateau by relaxing its atoms further, towards 0.001 eV/Å, and then its cell if they moved, and any fall of over 0.5 meV per formula unit was kept. The reversed states and any minimum on a route weren't tested so. Coordinations are Hoppe's effective ones, with their weighted bond lengths. The dopants' and vacancies' sites aren't searched again in the reversed state, so it can differ in energy. Uniform reversal is a climbing elastic band on which the rows of anions along c are held in step, as is the ions' net shift along a and b. The atoms are otherwise free. A barrier is its top over the starting state. That top wasn't tested for a second unstable direction, so a lower way may lie beside it. The polarisation is half the charge that a reversal moves along c, by Berry phases. Those phases, and the images' and the reversed state's energies, are at (¼, ¼, ¼). The steepest slope is the field along c at which the band's own path would run downhill throughout. Nothing is relaxed in a field, so it only estimates the intrinsic coercive field. Real films switch by nuclei and moving walls, at lower fields. The free path holds no atoms, and its barrier depends on the cell's size. It was searched with PET-MAD, on which its way between the saddles rests. The other methods have only the saddle that is highest in the main one. PET-MAD would relax an uncompensated vacancy as a charged one, so it searched with those filled, and DFT refined the summits with them empty. So a path that begins at such a vacancy wasn't looked for.", "known_errors": ["The checks against measurements give mean differences, for r²SCAN+rVV10 unless another method is named. Our marks were set beforehand. A value's is in brackets, and changes between compositions or stresses have to be within 50% of their size, with 80% going the right way.", "The polarisation by the tetragonal route, against spontaneous ones inferred from Y-doped HfO2 films: 12% off on 3 values (mark 20%). This met our marks.", "That polarisation, against √3 times the remanent one of (111) HfO2 films with Ce, Y or Zr: 2.1 times as large on 5 values (mark 20%); the changes are 46% off; 2 of 2 go the right way. This missed our marks. A remanent value counts only the part of a film that is polar and switches.", "The steepest slope of a uniform reversal's energy against its polarisation, on the route where it's least, against the coercive fields along c of (111) HfO2 films with Ce, Y or Zr: 7.7 times as large on 5 values (mark 50%). This missed our marks. Films switch by nuclei and moving walls.", "Barriers have no measured values. Other dopants weren't checked, nor the effects of vacancies or strain.", "VASP's r²SCAN+rVV10 differs by 4% on 22 barriers (of 74 meV per formula unit on average).", "In undoped crystals, on 24 barriers (of 106 meV per formula unit on average), the differences from the RPA are 5% for r²SCAN+rVV10, 7% for r²SCAN, 5% for PBEsol, 9% for LDA and 12% for HSE06.", "The free path is searched twice, the second time harder, and the lower sound one is kept. ", "Our DFT code warns that the Berry phases' mesh is coarse, but 2×2×4 k-points changed 15 polarisations by 0.3% at most.", "Another quasi-random arrangement of the dopants changed 48 uniform barriers by 11% on average, and 37 meV per formula unit at most."], "doubts": ["Some of these results are doubtful; see the notes after them."], "starting_state": {"r²SCAN+rVV10": {"a_b_c_A": [5.269, 5.063, 5.064], "volume_per_cation_site_A3": 33.77, "by_element": {"Zr": {"coordination": 6.5, "bond_A": 2.144, "bader_charge_e": 2.61}, "O": {"coordination": 3.4, "bond_A": 2.143, "bader_charge_e": -1.35}}, "mean_anion_shifts_from_fluorite_A": {"tetragonal_along_a": 0.368, "polar_along_c": 0.306, "antipolar_along_c": 0.299}}, "gap_eV": {"r²SCAN+rVV10": 1.6, "HSE06": 2.22}}, "uniform_reversal": {"by the tetragonal structure": {"motion": "The threefold oxygens go back through their fluorite sites, and the same layers end polar.", "barrier_meV_per_formula_unit": {"r²SCAN+rVV10": 43.7, "r²SCAN": 42.0, "PBEsol": 44.3, "LDA": 42.2, "HSE06": 41.5}, "polarisation_uC_per_cm2": {"r²SCAN+rVV10": 55.6, "r²SCAN": 53.7, "PBEsol": 56.8, "LDA": 58.9}, "steepest_slope_as_a_field_there_and_back_MV_per_cm": {"r²SCAN+rVV10": [11.2, 11.3], "r²SCAN": [10.8, 10.8], "PBEsol": [11.4, 11.7], "LDA": [11.7, 11.7]}, "reversed_state's_energy_meV_per_formula_unit": {"r²SCAN+rVV10": 0.1, "r²SCAN": 0.1, "PBEsol": 0.2, "LDA": 0.3}, "r²SCAN+rVV10": {"tetragonal_minimum": "yes", "anions'_mean_travel_against_the_cations_A": 0.613, "effective_charge_of_an_anion_over_that_travel_e": -1.98, "images": {"charge_switched_uC_per_cm2": [0.0, 5.8, 10.2, 15.2, 21.4, 29.4, 36.7, 45.7, 55.9, 62.8, 71.5, 81.7, 87.8, 95.1, 101.4, 106.4, 111.3], "energy_meV_per_formula_unit": [0.0, 4.7, 12.9, 24.4, 37.2, 43.7, 39.8, 29.3, 24.1, 27.3, 36.5, 43.7, 40.2, 26.8, 11.8, 3.3, 0.1], "largest_force_left_eV_per_A": 0.07}}, "top": {"r²SCAN+rVV10": {"a_b_c_A": [5.235, 5.088, 5.091], "volume_per_cation_site_A3": 33.89, "by_element": {"Zr": {"coordination": 6.2, "bond_A": 2.136, "bader_charge_e": 2.62}, "O": {"coordination": 3.2, "bond_A": 2.135, "bader_charge_e": -1.35}}, "mean_anion_shifts_from_fluorite_A": {"tetragonal_along_a": 0.307, "polar_along_c": -0.134, "antipolar_along_c": -0.101}}, "gap_eV": {"r²SCAN+rVV10": 1.33, "HSE06": 1.96}}}, "with the layers changing roles": {"motion": "The spacer layers turn polar as the polar ones turn into spacers. Halfway is the Pbcn structure, or the tetragonal one where the antipolar shift vanishes.", "barrier_meV_per_formula_unit": null, "polarisation_uC_per_cm2": {"r²SCAN+rVV10": 54.9, "r²SCAN": 52.8, "PBEsol": 55.9}, "no_polarisation": {"LDA": "The gap falls under 0.15 eV on this route."}, "reversed_state's_energy_meV_per_formula_unit": {"r²SCAN+rVV10": 13.9, "r²SCAN": 13.9, "PBEsol": 12.7, "LDA": 11.3}, "no_field": "In r²SCAN+rVV10, r²SCAN and PBEsol the band takes another way, or is too irregular for one.", "antipolar_shift_near_halfway_A": {"r²SCAN+rVV10": 0.0, "r²SCAN": 0.0, "PBEsol": 0.0, "LDA": 0.0}, "r²SCAN+rVV10": {"anions'_mean_travel_against_the_cations_A": 0.585, "effective_charge_of_an_anion_over_that_travel_e": -2.04, "images": {"charge_switched_uC_per_cm2": [0.0, 2.8, 5.5, 10.9, 16.3, 22.6, 30.3, 38.5, 50.3, 56.7, 54.9, 57.1, 62.2, 65.3, 73.7, 81.5, 85.5, 90.5, 95.3, 100.0, 104.8, 109.7], "energy_meV_per_formula_unit": [0.0, 1.3, 11.1, 20.8, 34.4, 50.3, 60.5, 63.3, 63.9, 67.4, 57.3, 52.7, 42.3, 29.3, 37.8, 42.0, 41.1, 36.6, 29.7, 22.3, 16.4, 13.9], "largest_force_left_eV_per_A": 2.51}}, "top": {"r²SCAN+rVV10": {"a_b_c_A": [5.217, 5.087, 5.085], "volume_per_cation_site_A3": 33.74, "by_element": {"Zr": {"coordination": 6.2, "bond_A": 2.144, "bader_charge_e": 2.62}, "O": {"coordination": 3.2, "bond_A": 2.143, "bader_charge_e": -1.35}}, "mean_anion_shifts_from_fluorite_A": {"tetragonal_along_a": 0.283, "polar_along_c": 0.013, "antipolar_along_c": 0.009}, "moment_muB": 2.0}, "gap_eV": {"r²SCAN+rVV10": 0.37, "HSE06": 0.88}}}, "across the cation planes": {"motion": "The threefold oxygens go on through a plane of cations, by the Pbcm structure. That moves charge the opposite way to the other two routes.", "barrier_meV_per_formula_unit": {"r²SCAN+rVV10": 109.4, "r²SCAN": 125.4, "PBEsol": 112.8, "LDA": 102.5, "HSE06": 147.0}, "polarisation_uC_per_cm2": {"r²SCAN+rVV10": 64.5, "r²SCAN": 65.9, "PBEsol": 64.1, "LDA": 63.6}, "steepest_slope_as_a_field_there_and_back_MV_per_cm": {"r²SCAN+rVV10": [12.1, 12.0], "r²SCAN": [13.4, 13.3], "PBEsol": [13.0, 12.8], "LDA": [12.2, 12.2]}, "reversed_state's_energy_meV_per_formula_unit": {"r²SCAN+rVV10": 2.0, "r²SCAN": 2.0, "PBEsol": 2.4, "LDA": 2.5}, "r²SCAN+rVV10": {"anions'_mean_travel_against_the_cations_A": 0.694, "effective_charge_of_an_anion_over_that_travel_e": -2.02, "images": {"charge_switched_uC_per_cm2": [0.0, 7.8, 17.8, 31.1, 47.1, 64.9, 82.2, 97.9, 111.1, 121.2, 129.0], "energy_meV_per_formula_unit": [0.0, 6.2, 27.6, 61.3, 94.8, 109.3, 95.5, 63.0, 29.9, 8.6, 2.0], "largest_force_left_eV_per_A": 0.07}}, "top": {"r²SCAN+rVV10": {"a_b_c_A": [5.303, 5.034, 4.894], "volume_per_cation_site_A3": 32.66, "by_element": {"Zr": {"coordination": 6.0, "bond_A": 2.132, "bader_charge_e": 2.6}, "O": {"coordination": 3.1, "bond_A": 2.12, "bader_charge_e": -1.34}}, "mean_anion_shifts_from_fluorite_A": {"tetragonal_along_a": 0.392, "polar_along_c": 0.633, "antipolar_along_c": 0.633}}, "gap_eV": {"r²SCAN+rVV10": 1.86, "HSE06": 2.47}}}}, "easiest_uniform_route": {"r²SCAN+rVV10": "by the tetragonal structure", "r²SCAN": "by the tetragonal structure", "PBEsol": "by the tetragonal structure", "LDA": "by the tetragonal structure", "HSE06": "by the tetragonal structure"}, "lowest_free_path_found": {"search": "PET-MAD relaxed 14 paths, towards 3 reversed states. The one that was kept, by its r²SCAN+rVV10 top, began as the route with the layers changing roles, taken as a moving front. It has 2 high summits in PET-MAD, of which r²SCAN+rVV10 refined 2.", "barrier_meV_per_formula_unit": {"r²SCAN+rVV10": 43.2, "PBEsol": 43.8, "HSE06": 41.1}, "r²SCAN+rVV10": {"barrier_eV_per_cell": 1.38, "barrier_over_the_lowest_uniform_one": 0.99, "rows_of_oxygen_at_the_top": {"under a fifth of the way": 8, "on their way": 8, "over four fifths of the way": 0}}, "top": {"r²SCAN+rVV10": {"a_b_c_A": [5.233, 5.087, 5.091], "volume_per_cation_site_A3": 33.88, "by_element": {"Zr": {"coordination": 6.2, "bond_A": 2.136, "bader_charge_e": 2.62}, "O": {"coordination": 3.2, "bond_A": 2.136, "bader_charge_e": -1.35}}, "mean_anion_shifts_from_fluorite_A": {"tetragonal_along_a": 0.306, "polar_along_c": 0.133, "antipolar_along_c": 0.1}}, "gap_eV": {"r²SCAN+rVV10": 1.35, "HSE06": 1.99}}}, "changes": {"from": "ZrO2, stress-free", "the barrier to uniform reversal by the tetragonal structure, in meV per formula unit": {"r²SCAN+rVV10": 1.5, "r²SCAN": 1.2, "PBEsol": 2.8, "LDA": 3.2, "HSE06": 0.4, "methods_agree_on_the_sign": "too close to tell"}, "the barrier to uniform reversal across the cation planes, in meV per formula unit": {"r²SCAN+rVV10": -19.7, "r²SCAN": -17.0, "PBEsol": -22.0, "LDA": -28.2, "HSE06": -16.8, "methods_agree_on_the_sign": "yes"}, "the barrier on the lowest free path found, in meV per formula unit": {"r²SCAN+rVV10": 1.0, "PBEsol": 2.2, "HSE06": 0.2, "methods_agree_on_the_sign": "too close to tell among these, but there is no value in r²SCAN and LDA", "note": "The two paths lead to different reversed states, by different routes, which the methods can rank differently. The two paths differ in kind, as only one has its rows in step at its top."}, "the polarisation that reverses by the tetragonal structure, in μC/cm²": {"r²SCAN+rVV10": 1.9, "r²SCAN": 2.0, "PBEsol": 2.3, "LDA": 2.5, "methods_agree_on_the_sign": "yes"}, "the polarisation that reverses across the cation planes, in μC/cm²": {"r²SCAN+rVV10": -2.0, "r²SCAN": -1.9, "PBEsol": -2.1, "LDA": -2.5, "methods_agree_on_the_sign": "yes"}}, "r²SCAN+rVV10_structure_at_the_top_by_the_tetragonal_structure": {"cell_A": [[10.469, 0.0, 0.0], [0.0, 10.175, 0.0], [0.0, 0.0, 10.181]], "fractional_positions": {"Zr": "0.9940 0.9979 0.0265; 0.9923 0.0035 0.5298; 0.0046 0.2482 0.2792; 0.0105 0.2453 0.7814; 0.9953 0.5012 0.0284; 0.9925 0.5013 0.5300; 0.0066 0.7474 0.2809; 0.0077 0.7437 0.7782; 0.2540 0.0057 0.2817; 0.2585 0.0025 0.7790; 0.2411 0.2406 0.0361; 0.2468 0.2440 0.5244; 0.2555 0.5012 0.2795; 0.2573 0.5009 0.7792; 0.2436 0.7468 0.0306; 0.2414 0.7452 0.5303; 0.4919 0.0030 0.0301; 0.4936 0.0025 0.5262; 0.5076 0.2523 0.2729; 0.5079 0.2445 0.7791; 0.4917 0.5051 0.0272; 0.4911 0.5019 0.5285; 0.5057 0.7495 0.2772; 0.5068 0.7453 0.7788; 0.7567 0.0020 0.2766; 0.7566 0.0024 0.7781; 0.7475 0.2477 0.0257; 0.7399 0.2488 0.5280; 0.7570 0.5053 0.2781; 0.7564 0.5027 0.7784; 0.7452 0.7458 0.0270; 0.7402 0.7466 0.5297", "O": "0.1064 0.1131 0.3940; 0.1470 0.1164 0.6520; 0.1075 0.1184 0.9097; 0.0896 0.3542 0.1299; 0.1583 0.3621 0.3831; 0.0846 0.3600 0.6333; 0.1639 0.3610 0.8834; 0.1462 0.6141 0.1503; 0.1025 0.6153 0.4009; 0.1444 0.6166 0.6517; 0.1048 0.6168 0.9012; 0.0910 0.8643 0.1362; 0.1625 0.8576 0.3833; 0.0866 0.8609 0.6324; 0.1618 0.8631 0.8835; 0.3903 0.1313 0.1564; 0.3965 0.1389 0.6412; 0.3565 0.1360 0.8992; 0.3411 0.3881 0.1319; 0.4057 0.3791 0.3860; 0.3330 0.3936 0.6265; 0.4181 0.3956 0.8733; 0.3959 0.6341 0.1502; 0.3528 0.6321 0.3993; 0.3958 0.6344 0.6492; 0.3545 0.6359 0.9003; 0.3393 0.8887 0.1291; 0.4119 0.8973 0.3753; 0.3371 0.8895 0.6312; 0.4147 0.8920 0.8795; 0.6483 0.1208 0.1495; 0.5944 0.1227 0.3990; 0.6464 0.1156 0.6494; 0.6055 0.1135 0.8999; 0.5917 0.3652 0.1280; 0.6583 0.3665 0.3820; 0.5847 0.3592 0.6302; 0.6651 0.3559 0.8778; 0.6460 0.6204 0.1506; 0.6012 0.6204 0.4004; 0.6445 0.6143 0.6501; 0.6060 0.6148 0.9000; 0.5911 0.8655 0.1336; 0.6601 0.8662 0.3848; 0.5865 0.8584 0.6321; 0.6635 0.8579 0.8805; 0.9049 0.1283 0.1514; 0.8501 0.1347 0.4003; 0.8969 0.1345 0.6515; 0.8563 0.1293 0.9014; 0.8414 0.3855 0.1350; 0.9092 0.3921 0.3825; 0.8344 0.3908 0.6299; 0.9116 0.3850 0.8839; 0.8979 0.6311 0.1500; 0.8519 0.6374 0.3989; 0.8942 0.6339 0.6505; 0.8559 0.6295 0.9012; 0.8392 0.8863 0.1324; 0.9129 0.8925 0.3798; 0.8365 0.8912 0.6284; 0.9109 0.8848 0.8802"}}, "notes_on_the_results": {"doubts": ["A force of 2.51 eV/Å is left in the top of the route with the layers changing roles, so its energy isn't given.", "In r²SCAN, PBEsol and LDA, the top of the route with the layers changing roles didn't settle, so it has no value there.", "In images of the route with the layers changing roles, our DFT code warned of changed_order and no_initial_moments.", "The search for electronic states lowered the top of the route with the layers changing roles by 0.25 eV a cell in r²SCAN+rVV10 and 0.23 eV a cell in HSE06. The lower energy is used, but the atoms weren't relaxed again in that state.", "In r²SCAN and LDA no saddle was found near the free path's top, so it has no value there."]}, "run_times": ["tighter r²SCAN+rVV10 relaxations of the phases in our DFT code, 4 runs (94 atoms): 68 to 98 s each on 8 vCPUs (Intel Xeon).", "one route's r²SCAN+rVV10 relaxations and elastic bands in our DFT code, with starts and steps from PET-MAD, 2 runs (94 atoms): 3,298 to 5,517 s each on 8 vCPUs (AMD EPYC).", "one route's r²SCAN+rVV10 relaxations and elastic bands in our DFT code, with starts and steps from PET-MAD (94 atoms): 1,644 s on 4 vCPUs (AMD EPYC).", "a search for paths with PET-MAD, and its r²SCAN+rVV10 saddles in our DFT code, 2 runs (94 atoms): 1,363 to 1,722 s each on 16 vCPUs (AMD EPYC).", "r²SCAN+rVV10 single points in our DFT code, with a search for lower electronic states and Bader charges (94 atoms): 1,013 s on 16 vCPUs (AMD EPYC).", "the phases, bands and saddle relaxed again in r²SCAN, in our DFT code, with steps from PET-MAD (94 atoms): 16,492 s on 8 vCPUs (AMD EPYC).", "tighter r²SCAN relaxations of the phases in our DFT code (94 atoms): 201 s on 8 vCPUs (AMD EPYC).", "r²SCAN single points in our DFT code, with a search for lower electronic states (94 atoms): 852 s on 16 vCPUs (AMD EPYC).", "the phases, bands and saddle relaxed again in PBEsol, in our DFT code, with steps from PET-MAD (94 atoms): 5,918 s on 8 vCPUs (AMD EPYC).", "tighter PBEsol relaxations of the phases in our DFT code (94 atoms): 201 s on 8 vCPUs (Intel Xeon).", "PBEsol single points in our DFT code, with a search for lower electronic states (94 atoms): 138 s on 16 vCPUs (AMD EPYC).", "the phases, bands and saddle relaxed again in LDA, in our DFT code, with steps from PET-MAD (94 atoms): 5,032 s on 8 vCPUs (AMD EPYC).", "tighter LDA relaxations of the phases in our DFT code (94 atoms): 161 s on 8 vCPUs (Intel Xeon).", "LDA single points in our DFT code, with a search for lower electronic states (94 atoms): 344 s on 16 vCPUs (AMD EPYC).", "HSE06 single points in our DFT code, with a search for lower electronic states (94 atoms): 205 s on one H200.", "r²SCAN+rVV10 single points in our DFT code, with a search for lower electronic states and Berry phases (94 atoms): 1,901 s on 16 vCPUs (AMD EPYC).", "r²SCAN single points in our DFT code, with a search for lower electronic states and Berry phases (94 atoms): 3,874 s on 16 vCPUs (AMD EPYC).", "PBEsol single points in our DFT code, with a search for lower electronic states and Berry phases (94 atoms): 276 s on 16 vCPUs (AMD EPYC).", "LDA single points in our DFT code, with a search for lower electronic states and Berry phases (94 atoms): 860 s on 16 vCPUs (AMD EPYC)."]}